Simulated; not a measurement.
{"formula": "Ba3S4I2", "space_group": "C2/c", "property": "spin–orbit splittings at the band edges", "method": {"name": "r²SCAN with spin–orbit coupling", "program": "dft", "known_error": "In our tests on 11 semiconductors with no atom heavier than tellurium, r²SCAN's split-off energies were typically 5% under the measured ones (in Carrier and Wei, arXiv:cond-mat/0403409), while its gaps are usually too narrow, and its spin splittings have had only one test against measurement (Sakano et al., arXiv:1205.3005)."}, "notes": ["The bands, and so the gap, were made self-consistent with spin–orbit coupling, with no atom moved.", "The crystal has an inversion, which with time reversal keeps every level twofold, so no band's spins are split.", "Coordinates of k are in the reciprocal axes of the conventional cell.", "The remaining notes are on the crystal's structure and ground state.", "The gap in r²SCAN+rVV10 is typically 20 to 30% too narrow, by our tests."], "values": {"r²SCAN_gap_without_the_coupling_eV": 2.49, "r²SCAN_gap_with_the_coupling_eV": 2.49, "valence_top_at": "Γ", "conduction_bottom_at": "zone-boundary point k = (0.5, 0.5, −0.5)", "valence_spin_splitting_meV": 0, "valence_spin_splitting_coefficient_α_eV_Å": 0, "conduction_spin_splitting_meV": 0, "conduction_spin_splitting_coefficient_α_eV_Å": 0}, "structure": {"cell": {"a": 14.568, "b": 10.126, "c": 8.216, "beta": 101.91}, "sites": [["Ba", "4e", 0, 0.1776, 0.25], ["Ba", "8f", 0.1725, 0.4114, 0.7408], ["S", "8f", 0.0335, 0.4078, 0.9959], ["S", "8f", 0.2014, 0.2901, 0.4001], ["I", "8f", 0.1328, 0.0983, 0.9239]], "relaxed_in": "r²SCAN+rVV10", "starting_structure": "a calculated one from the Open Quantum Materials Database"}, "ground_state": {"method": "r²SCAN+rVV10", "program": "dft", "energy_above_hull_meV_per_atom": 0, "magnetic_order": "none"}, "notes_on_the_results": {"notes": ["Without the coupling, neither edge is a threefold level that lies clear of the other bands, so no split-off energy is given."]}, "run_times": {"this_property": ["r²SCAN single point (18 atoms, 18 k-points): 14 s on 4 vCPUs (AMD EPYC).", "r²SCAN single point (18 atoms, 72 k-points): 11 s on 16 vCPUs (AMD EPYC).", "r²SCAN single point with band energies, 3 runs (18 atoms, 18 k-points): from 10 s (bands at 17 k-points) to 17 s (bands at 68 k-points) on 16 vCPUs (AMD EPYC), summing to 41 s.", "r²SCAN+SOC single point with band energies (18 atoms, 18 k-points, with a search for the band edges over many further k-points): 27 s on 16 vCPUs (AMD EPYC).", "Together these used 22 vCPU-minutes."]}}